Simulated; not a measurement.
{"formula": "Tl3Fe2Cl8", "space_group": "P-1", "property": "phonon spectrum", "method": {"name": "harmonic phonons by finite displacements in r²SCAN+U+rVV10", "program": "The DFT code for the forces and phonopy 4.13 for the interpolation, with our own scripts for the force constants and sums", "known_error": "Our tests against measurement had no spectrum whose electrons changed their state."}, "notes": ["Wavevectors q are in the reciprocal axes of the conventional cell.", "The vibrations are calculated without spin–orbit coupling, which can shift them with such heavy atoms.", "The remaining notes are on the crystal's structure and ground state.", "r²SCAN+U+rVV10 can choose the wrong magnetic order, or give one to a crystal that really has none.", "With a U, an order of the d orbitals can distort a crystal far more than it really does."], "caution": "Some of these results are doubtful; see the notes after them.", "structure": {"cell": {"a": 6.977, "b": 6.993, "c": 9.577, "alpha": 111.15, "beta": 90.01, "gamma": 119.58}, "sites": [["Tl", "1a", 0, 0, 0], ["Tl", "2i", 0.2017, 0.4041, 0.606], ["Fe", "2i", 0.4065, 0.8117, 0.2159], ["Cl", "2i", 0.2165, 0.5254, 0.3038], ["Cl", "2i", 0.2202, 0.9993, 0.6922], ["Cl", "2i", 0.3112, 0.0905, 0.3082], ["Cl", "2i", 0.3194, 0.6381, 0.9591]], "relaxed_in": "r²SCAN+U+rVV10 (U = 2.5 eV on Fe)", "starting_structure": "a calculated one from the Alexandria database"}, "values": {"has_imaginary_modes": null, "highest_frequency_cm-1": null, "mean_frequency_cm-1": null, "zero_point_energy_meV_per_atom": null, "vibrational_entropy_J_per_K_mol_atoms": null, "isochoric_heat_capacity_J_per_K_mol_atoms": null}, "ground_state": {"method": "r²SCAN+U+rVV10", "program": "dft", "energy_above_hull_meV_per_atom": 58, "magnetic_order": "ferromagnetic", "kind_of_order_is_decided_in_this_method": false}, "notes_on_the_results": {"notes": ["Those differ slightly, which adds to the error of any difference between the runs, and can by itself fail a check.", "The spectrum isn't settled, since shifts of the atoms by about 0.003 Å changed the energy or the moments by more than harmonic forces allow.", "So the following numbers, which the forces give all the same, don't count as values. They may be far off, and show neither that the crystal is stable nor that it would distort. They were found by frozen waves at 8 distinct wavevectors, interpolated by phonopy from a superlattice that is at least 13 Å across. The lowest mode is 508i cm⁻¹ at q = (0, 1/2, 1/2).", "At Γ the optical modes are at 154i, 26i, 23i, 30, 31, 32, 34, 37, 44, 45, 53, 56, 57, 58, 59, 60, 69, 82, 95, 96, 101, 105, 121, 125, 125, 127, 128, 136, 148, 319, 331, 334, 336, 338, 350 and 353 cm⁻¹. The whole spectrum's top is 592 cm⁻¹.", "On the zone's boundary, where a wave doubles the cell, the lowest mode at each point is 508i cm⁻¹ at q = (0, 1/2, 1/2), 483i cm⁻¹ at q = (1/2, 0, 1/2), 389i cm⁻¹ at q = (0, 1/2, 0), 207i cm⁻¹ at q = (1/2, 1/2, 0), 195i cm⁻¹ at q = (1/2, 0, 0), 195i cm⁻¹ at q = (1/2, 1/2, 1/2) and 57i cm⁻¹ at q = (0, 0, 1/2).", "With every imaginary mode, which is 25.0% of all, taken as a real one of the same size, the sums over the zone give a mean frequency of 145 cm⁻¹, a zero-point energy of 26.9 meV per atom, and at 298 K an entropy of 43.5 and a heat capacity of 23.5 J/(K·mol of atoms).", "The remaining notes are on the crystal's structure and ground state.", "The crystal's relaxation began in space group R-3m with 13 atoms in the primitive cell, and didn't keep that symmetry.", "The magnetic order is undecided, since the lowest states are too close to rank with confidence.", "The crystal comes out as a metal with its U, which suits insulators: a U favours moments, and an order of charges or orbitals that would open a gap can be missed."]}, "run_times": {"this_property": ["r²SCAN+U+rVV10 single point, 13 runs (spin-polarised): from 60 s (13 atoms, 144 k-points) to 5.5 min (26 atoms, 72 k-points) on 16 vCPUs (Intel Xeon), summing to 33 min.", "r²SCAN+U+rVV10 single point, 112 runs (spin-polarised): from 6.4 min (13 atoms, 144 k-points) to 60 min (26 atoms, 72 k-points) on 16 vCPUs (Intel Xeon), summing to 49 h.", "r²SCAN+U+rVV10 single point, 65 runs (26 atoms, 72 k-points, spin-polarised): 12 to 62 min each on 32 vCPUs, summing to 30 h.", "r²SCAN+U+rVV10 single point, with its SCF unconverged, 62 runs (26 atoms, 72 k-points, spin-polarised): 16 min to 2.5 h each on 16 vCPUs, summing to 52 h.", "phonopy, phonon spectrum and thermal properties from given force constants (13 atoms): 2 s on 4 vCPUs (AMD EPYC).", "Together these used 2569 vCPU-hours."]}}